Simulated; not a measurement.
{"formula": "RbYNiS3", "space_group": "P2_1/m", "property": "electric field gradients and quadrupole couplings", "method": {"name": "r²SCAN+rVV10", "program": "our DFT code", "known_error": "In our tests on 74 crystals, none a known magnet or with a U, 83 quadrupole couplings lay typically 10% from the measured ones, but small ones can be far off, and in four salts with nearly degenerate d orbitals Fe's Mössbauer splittings were mostly 1.6 to 3 times too large."}, "notes": ["The gradients are for atoms at rest. Vzz is the tensor's principal value of largest size. A coupling is the size of eQVzz/h, for the isotope's tabulated quadrupole moment Q (Stone, IAEA, INDC(NDS)-0833, 2021). A site's number counts its element's sites in the structure's order.", "The gradient at Ni is less sure than the known error says. In our repeats of gradients over 0.3 × 10²¹ V/m² that passed our other checks, our DFT code's and VASP's sizes differed by over a quarter at 17 of 48 sites of Ni and 12 of 44 of Ir, against 4% of all others.", "The gradients are those of the magnetic state, whose order, uneven filling of the orbitals or slight distortion can give a site a gradient or an asymmetry that the structure's symmetry forbids. Where it makes a site's atoms differ, the largest is given. An NQR line leaves out the hyperfine field of that order, which would split it.", "The remaining notes are on the crystal's structure and ground state.", "A non-collinear magnetic order, of which none was calculated, may be lower.", "r²SCAN's large moments can open a gap in a chalcogenide or pnictide of Fe, Co or Ni that is really a metal, as FeSe is, though a real gap may also be over twice as wide.", "r²SCAN+rVV10 can choose the wrong magnetic order, or give one to a crystal that really has none."], "caution": "Some of these results are doubtful; see the notes after them.", "values": {"sites": {"Rb": {"Vzz_1e21_V_per_m2": -3.75, "asymmetry": 0.11, "Vzz_axis": "at 36° to its shortest bond (to S)", "isotope": "87Rb", "quadrupole_coupling_size_MHz": 12.1, "highest_NQR_line_MHz": 6.06}, "Y": {"Vzz_1e21_V_per_m2": 4.22, "asymmetry": 0.21}, "Ni": {"Vzz_1e21_V_per_m2": 3.76, "asymmetry": 0.97, "isotope": "61Ni", "quadrupole_coupling_size_MHz": 14.7, "highest_NQR_line_MHz": 8.45}, "S1": {"Vzz_1e21_V_per_m2": 7.87, "asymmetry": 0.14, "isotope": "33S", "quadrupole_coupling_size_MHz": 13.2, "highest_NQR_line_MHz": 6.63}, "S2": {"Vzz_1e21_V_per_m2": 0.89, "asymmetry": 0.47, "isotope": "33S", "quadrupole_coupling_size_MHz": 1.49, "highest_NQR_line_MHz": 0.774}, "S3": {"Vzz_1e21_V_per_m2": -6.15, "asymmetry": 0.54, "isotope": "33S", "quadrupole_coupling_size_MHz": 10.3, "highest_NQR_line_MHz": 5.41}}}, "structure": {"cell": {"a": 8.978, "b": 3.931, "c": 9.199, "beta": 108.3}, "sites": [["Rb", "2e", 0.198, 0.25, 0.2309], ["Y", "2e", 0.6666, 0.25, 0.1442], ["Ni", "2e", 0.0798, 0.25, 0.5912], ["S", "2e", 0.1206, 0.25, 0.8476], ["S", "2e", 0.5365, 0.25, 0.8377], ["S", "2e", 0.8228, 0.25, 0.4637]], "relaxed_in": "r²SCAN+rVV10", "starting_structure": "a calculated one from the Open Quantum Materials Database"}, "ground_state": {"method": "r²SCAN+rVV10", "program": "our DFT code", "energy_above_hull_meV_per_atom": 84, "magnetic_order": "antiferromagnetic"}, "notes_on_the_results": {"notes": ["Where the asymmetry is near 1, Vzz's sign and axis say little.", "The remaining notes are on the crystal's structure and ground state.", "In its magnetic order, a distortion strains the crystal by up to 0.5% and shifts atoms by up to 0.02 Å, which is averaged out in the structure that is given."]}, "run_times": {"this_property": ["Our DFT code, r²SCAN+rVV10 single point with electric field gradients (24 atoms, 160 k-points, spin-polarised): 79 s on 16 vCPUs (AMD EPYC)."]}}